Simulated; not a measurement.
{"material": "amorphous Si₆₅N₃₅ at 2.270 g/cm³", "nominal_atomic_percent": {"N": 35.0, "Si": 65.0}, "how_its_cells_were_made": "Learned potentials (NEPs) cooled 6 melts of about 99 atoms (starting temperature 3100 to 3400 K) at 5.5 to 23 K/ps, at the stated density. Of several coolings of each, the amorphous one of lowest energy was annealed by the learned potential PET-MAD. The amorphous ones were 6 from NEP89. VASP, in r²SCAN+rVV10 without spin, then relaxed each glass's atoms at 0 K. Springs hindered gas molecules from forming while it was hot. The density is an input. So fast a quench leaves far more dangling bonds than a real film has, and the composition may really crystallise or unmix.", "cell": "Number 6 of 6. One cell's values scatter about the glass's.", "atoms_in_the_cell": {"N": 34, "Si": 64}, "structure": {"method": "A learned potential's quench, last relaxed in r²SCAN+rVV10 by our DFT code.", "cubic_cell_side_angstrom": 11.848, "positions_angstrom": {"N": [[4.28, 5.49, 10.98], [10.7, 3.81, 6.88], [10.7, 9.73, 7.02], [8.62, 5.16, 8.36], [10.95, 5.0, 0.52], [10.66, 9.3, 9.86], [8.37, 4.85, 11.11], [1.81, 5.9, 0.81], [1.92, 4.13, 10.29], [2.25, 6.99, 9.9], [8.65, 11.09, 8.22], [1.24, 8.33, 7.5], [8.67, 8.19, 8.49], [11.67, 7.96, 5.0], [11.27, 7.85, 0.44], [4.62, 8.43, 10.63], [10.66, 0.88, 7.0], [10.66, 6.78, 7.15], [6.4, 6.61, 0.53], [11.62, 6.67, 2.87], [8.56, 2.27, 8.43], [1.12, 11.33, 7.59], [6.25, 3.77, 9.53], [0.99, 5.33, 7.92], [6.61, 6.65, 9.69], [1.88, 9.75, 9.74], [10.3, 6.55, 10.03], [6.13, 3.71, 0.48], [8.49, 8.17, 11.34], [10.82, 3.92, 9.61], [8.07, 4.96, 2.2], [8.12, 7.77, 2.4], [3.71, 10.0, 7.46], [0.94, 2.46, 8.09]], "Si": [[10.55, 7.82, 3.73], [11.28, 0.53, 10.19], [11.6, 5.35, 6.64], [6.57, 0.42, 4.85], [2.0, 6.79, 8.1], [3.82, 3.13, 2.63], [5.87, 9.75, 10.46], [4.0, 9.05, 5.96], [3.66, 8.57, 2.86], [0.72, 3.96, 9.03], [8.55, 9.21, 3.41], [7.71, 1.48, 2.96], [9.0, 3.51, 2.85], [9.68, 9.63, 8.43], [1.12, 1.93, 4.74], [10.85, 3.47, 1.46], [9.55, 0.77, 8.39], [5.06, 3.89, 10.93], [4.93, 11.31, 7.56], [6.72, 10.3, 0.81], [2.02, 9.87, 8.02], [11.67, 2.34, 6.72], [2.94, 2.82, 11.0], [7.27, 10.82, 7.07], [7.53, 8.15, 9.82], [5.84, 2.4, 1.65], [7.42, 5.1, 9.62], [0.06, 6.35, 1.15], [0.23, 10.19, 10.43], [2.51, 5.64, 10.98], [10.12, 5.02, 10.84], [2.09, 1.86, 1.16], [5.37, 6.84, 10.93], [5.29, 1.6, 6.46], [2.45, 9.23, 0.99], [2.89, 10.29, 4.2], [11.54, 11.24, 6.55], [8.68, 11.22, 2.04], [10.18, 7.99, 10.94], [3.0, 11.57, 0.53], [1.24, 0.86, 8.77], [3.91, 6.72, 6.34], [2.81, 8.53, 10.62], [6.71, 2.3, 8.64], [11.54, 8.24, 6.7], [7.39, 8.02, 0.87], [4.41, 0.17, 3.78], [2.91, 6.68, 4.1], [7.28, 5.04, 0.64], [3.13, 0.66, 10.18], [0.19, 9.45, 0.81], [0.65, 6.47, 4.46], [9.63, 3.73, 8.3], [11.6, 1.38, 0.55], [0.6, 11.44, 4.29], [5.11, 0.11, 1.46], [5.39, 0.19, 9.65], [9.57, 6.66, 8.45], [2.53, 5.11, 2.32], [8.57, 6.29, 3.17], [6.79, 9.73, 5.12], [3.53, 2.16, 4.76], [0.96, 3.3, 2.81], [11.12, 11.33, 2.06]]}}, "density": {"method": "It's an input.", "g_per_cm3": 2.27}, "pressure": {"method": "The static pressure at that density, in r²SCAN+rVV10 by our DFT code.", "known_error": "It was within 1.5 GPa of VASP's in 19 films. It depends on the quench, and isn't a prediction of a deposited film's stress.", "gpa": -7.1}, "thermal_conductivity": {"method": "Calculated by the harmonic theory of Allen and Feldman, in r²SCAN+rVV10 without spin, by our plane-wave PAW DFT code. That relaxed the cell's atoms again at its volume, to 0.003 eV/Å, and found its force constants by perturbation theory, at 500 eV and the k-point (¼, ¼, ¼). They were interpolated to 4×4×4 wavevectors. The long-ranged forces of the Born charges are left out in this cell, where the filled and empty levels at that k-point, which may be a defect's, lie within 0.5 eV, and the levels there are smeared by 0.05 eV. A mode's diffusivity sums its couplings to the others by the heat flux, and we gave that sum's delta function a Gaussian's standard deviation of 1.4 meV, which is four spacings of the lower half of the modes. The modes have Bose–Einstein statistics, and the structure is frozen at every temperature. Anharmonicity, the long free paths of sound waves, any electrons' heat and a film's interfaces are left out.", "known_error": "It failed its check, and can read far too low. For 17 films of silicon nitride, silicon and carbon at room temperature, it gave a median 0.7 of the measured value, and 0.4 to 1.0 for eight in ten. It told them apart no better than one constant does. Hydrogenated silicon came out at a third of the measured value, and a bulk diamond-like carbon at under a tenth. Three carbon films read 0.8 to 1.5 at room temperature, and 0.4 to 0.9 at 100 K.", "cautions": ["Some of these results are doubtful; see the notes after them."], "at_300_k_w_per_m_k": 0.721, "along_x_y_and_z_at_300_k_w_per_m_k": [0.701, 0.874, 0.588], "by_temperature_w_per_m_k": {"100 K": 0.357, "150 K": 0.51, "200 K": 0.61, "250 K": 0.676, "300 K": 0.721, "400 K": 0.775, "500 K": 0.805, "600 K": 0.823}, "notes_on_the_results": {"cautions": ["In this cell, halving or doubling the Gaussian changes the value at 100 K by 12%."]}}, "notes_on_the_results": {"remarks": ["The cells that count have small voids, as 3% of their volume lies over 2.5 Å from any atom."]}, "run_times": ["r²SCAN+rVV10 relaxation, perturbation theory and Allen–Feldman sums in our DFT code (98 atoms): 612 s on 16 vCPUs (AMD EPYC)."]}